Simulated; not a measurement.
{"formula": "C7H6AuCl3N2", "space_group": "Cc", "property": "orbital make-up of the electronic states", "method": {"name": "r²SCAN+rVV10, with Löwdin's projections of the states", "program": "our DFT code", "known_error": "In our tests on 61 crystals, our DFT code and VASP agreed within 0.05 eV on a centre and 1 point on a share nine times in ten, but another choice of orbitals often changes a share by 10 to 60% of itself, and typically moves a centre by 0.1 eV, or by 0.3 for an early metal's d and 0.7 for a metal's p."}, "notes": ["Our DFT code projects the states on free atoms' orbitals, made orthogonal by Löwdin's method, and our own script averages over energy, so counts and shares are approximate.", "A shell's centre is the mean energy of the middle 80% of its filled states, over all its element's atoms, and its marks are the means around their 10% and 90% points. Its count includes its share of the bonds, so a formally empty shell has one too.", "What a shell has below the lowest energy that is counted, as in the 2s bands of N, O and F, is left out, so its count can be short.", "Energies are from the valence-band top, and states are counted down to −12 eV. A shell may have gaps between its marks, so its centre is a mean and needn't be a level. Weight in a distant band can pull a mark far out, and the centre too.", "The shares of the highest filled and the lowest empty state are means over any states that are degenerate with them. Those within 0.3 eV can differ, since a flatter band nearby can outweigh that state.", "The rest of the states lies in shells that aren't named, such as most elements' outer s, or in no orbital, as between the atoms. Most metals' empty p shells aren't projected on, so their neighbours' counts and shares take in part of that weight.", "These states are calculated without spin–orbit coupling, which would split Au 5d."], "caution": "The crystal's structure or ground state is in some doubt; see the notes after the results.", "structure": {"cell": {"a": 8.335, "b": 20.826, "c": 6.397, "beta": 114.71}, "sites": [["Au", "4a", -0.0022, 0.1967, 0.0025], ["C", "4a", 0.0514, 0.4824, 0.9576], ["C", "4a", 0.0943, 0.0391, 0.7873], ["C", "4a", 0.1148, 0.1044, 0.7598], ["C", "4a", 0.2395, 0.0008, 0.3504], ["C", "4a", 0.2781, 0.1302, 0.7942], ["C", "4a", 0.4047, 0.0248, 0.8893], ["C", "4a", 0.4239, 0.0906, 0.8597], ["N", "4a", 0.1664, 0.4459, 0.0129], ["N", "4a", 0.4665, 0.3533, 0.204], ["H", "4a", 0.0517, 0.3898, 0.3889], ["H", "4a", 0.2249, 0.0519, 0.3699], ["H", "4a", 0.2916, 0.1812, 0.7732], ["H", "4a", 0.3492, 0.3785, 0.1412], ["H", "4a", 0.4628, 0.3193, 0.0856], ["H", "4a", 0.4665, 0.4802, 0.2592], ["Cl", "4a", 0.0651, 0.2464, 0.3477], ["Cl", "4a", 0.0839, 0.286, 0.8653], ["Cl", "4a", 0.3951, 0.3911, 0.6272]], "relaxed_in": "r²SCAN+rVV10", "starting_structure": "a measured one from the Crystallography Open Database"}, "values": {"filled_shells": {"Au 5d": {"electrons_per_atom": 9.0, "centre_eV": -3.72, "lower_mark_eV": -5.9, "upper_mark_eV": -1.3}, "C 2p": {"electrons_per_atom": 2.7, "centre_eV": -4.39, "lower_mark_eV": -9.3, "upper_mark_eV": -0.6}, "N 2p": {"electrons_per_atom": 3.7, "centre_eV": -4.68, "lower_mark_eV": -8.4, "upper_mark_eV": -1.8}, "H 1s": {"electrons_per_atom": 0.6, "centre_eV": -5.78, "lower_mark_eV": -9.3, "upper_mark_eV": -2.8}, "Cl 3p": {"electrons_per_atom": 5.4, "centre_eV": -1.63, "lower_mark_eV": -4.4, "upper_mark_eV": -0.5}}, "shares_within_0.3_eV_of_the_valence_band_top_percent": {"C 2p": 68, "Cl 3p": 17, "N 2p": 11, "Au 5d": 3, "the rest": 1}, "shares_within_0.3_eV_of_the_conduction_band_bottom_percent": {"Cl 3p": 47, "Au 5d": 31, "N 2p": 11, "C 2p": 7, "the rest": 5}, "shares_of_the_highest_filled_state_percent": {"C 2p": 78, "N 2p": 10, "Cl 3p": 8, "Au 5d": 2, "the rest": 1}, "shares_of_the_lowest_empty_state_percent": {"Cl 3p": 44, "Au 5d": 31, "N 2p": 11, "C 2p": 8, "the rest": 6}}, "ground_state": {"method": "r²SCAN+rVV10", "program": "our DFT code", "energy_above_hull_meV_per_atom": 261, "magnetic_order": "none"}, "notes_on_the_results": {"notes": ["The remaining notes are on the crystal's structure and ground state.", "In our tests on crystals of molecules, so narrow a gap in r²SCAN+rVV10 was typically 25 to 40% narrower than HSE06's."]}, "run_times": {"this_property": ["Our DFT code, r²SCAN+rVV10 single point with density of states (38 atoms, 5×5×5 k-mesh, 10×10×10 k-mesh for the density of states): 3.6 min on 16 vCPUs (AMD EPYC)."]}}